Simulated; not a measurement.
{"formula": "CaAl2TiO6", "space_group": "C2/c", "property": "Seebeck coefficient against doping and temperature", "of": {"carriers": "electrons"}, "method": {"name": "Boltzmann equation at a constant relaxation time, on HSE06's bands with spin–orbit coupling, as our own script fitted them to its levels and r²SCAN's", "program": "The DFT code and BoltzTraP2 26.3.1", "known_error": "In our only tests with gaps over 1 eV in r²SCAN, on three oxides and TiCoSb, whose gaps reach 2.2 eV, it fell short of all 14 measured coefficients, typically by a third."}, "notes": ["BoltzTraP2 interpolated the bands from 68 k-points that symmetry leaves distinct, and misses further points near the edges by about 2 meV.", "Each mass is that of one parabolic band with as many electrons and the same conductivity or Seebeck coefficient.", "The values without an axis are for grains of all orientations side by side. In so low a symmetry the axes are the conductivity's principal ones, which are found anew at each doping and temperature.", "While one sign of carrier conducts, the coefficient depends on how the relaxation time changes with energy, and not on its length. The second set of values has scattering in proportion to the density of states, which in doped crystals missed measurements by more, nearly always falling short, and sometimes had the wrong sign.", "Doping only moves the Fermi level in the static crystal's bands, which is crude at 10²¹ per cm³. Phonon drag and polarons are left out, and whether the crystal can be so doped or so heated isn't calculated.", "The remaining notes are on the crystal's structure and ground state.", "In a wide-gap oxide of Ti, V, Nb, Ta, Mo or W, the gap in r²SCAN is typically 0 to 15% below the measured edge of absorption, by our tests."], "caution": "Some of these results are doubtful; see the notes after them.", "structure": {"cell": {"a": 8.692, "b": 10.685, "c": 5.974, "beta": 115.89}, "sites": [["Ca", "4e", 0, 0.1068, 0.25], ["Al", "8f", 0.1294, 0.4266, 0.1718], ["Ti", "4e", 0, 0.8047, 0.25], ["O", "8f", 0.099, 0.267, 0.0576], ["O", "8f", 0.1193, 0.45, 0.4632], ["O", "8f", 0.1326, 0.0817, 0.6887]], "relaxed_in": "r²SCAN", "starting_structure": "a calculated one from the Alexandria database"}, "values": {"net_doping_per_cm3": [1e+18, 1e+19, 1e+20, 1e+21], "seebeck_coefficient_microvolt_per_K": {"300 K": [-763, -564, -368, -183], "600 K": [-821, -623, -424, -225], "900 K": [-844, -646, -448, -248]}, "seebeck_coefficient_with_scattering_by_density_of_states_microvolt_per_K": {"300 K": [-664, -466, -270, -91], "600 K": [-765, -567, -369, -175], "900 K": [-811, -613, -415, -218]}, "seebeck_coefficient_by_axis_microvolt_per_K": {"best conducting": {"300 K": [-781, -582, -385, -192], "600 K": [-820, -622, -423, -222], "900 K": [-837, -638, -440, -238]}, "second": {"300 K": [-742, -544, -348, -171], "600 K": [-825, -627, -429, -232], "900 K": [-869, -671, -473, -276]}, "third": {"300 K": [-709, -511, -315, -143], "600 K": [-820, -622, -424, -232], "900 K": [-849, -651, -453, -255]}}, "conductivity_over_relaxation_time_1e18_per_ohm_m_s": {"300 K": [0.0015, 0.015, 0.15, 1.2], "600 K": [0.00081, 0.0081, 0.08, 0.74], "900 K": [0.00058, 0.0058, 0.057, 0.54]}, "conductivity_over_relaxation_time_by_axis_1e18_per_ohm_m_s": {"best conducting": {"300 K": [0.003, 0.03, 0.3, 2.6], "600 K": [0.0017, 0.017, 0.17, 1.6], "900 K": [0.0012, 0.012, 0.12, 1.1]}, "second": {"300 K": [0.00085, 0.0085, 0.082, 0.62], "600 K": [0.00043, 0.0043, 0.042, 0.39], "900 K": [0.00032, 0.0032, 0.032, 0.31]}, "third": {"300 K": [0.00069, 0.0069, 0.065, 0.42], "600 K": [0.0003, 0.003, 0.03, 0.27], "900 K": [0.00022, 0.0022, 0.022, 0.2]}}, "fermi_level_above_the_conduction_band_bottom_eV": {"300 K": [-0.17, -0.11, -0.05, 0.01], "600 K": [-0.41, -0.29, -0.17, -0.05], "900 K": [-0.65, -0.48, -0.3, -0.11]}, "conductivity_mass_in_electron_masses": {"300 K": [19, 19, 19, 23], "600 K": [35, 35, 35, 38], "900 K": [49, 49, 49, 52]}, "seebeck_mass_in_electron_masses": {"300 K": [8.0, 8.0, 8.1, 8.3], "600 K": [6.3, 6.3, 6.3, 6.0], "900 K": [5.0, 5.0, 5.0, 4.8]}, "highest_power_factor_over_relaxation_time_1e10_W_per_m_K2_s": {"300 K": 4.1, "600 K": 3.8, "900 K": 3.3}, "doping_at_that_power_factor_per_cm3": {"300 K": 1e+21, "600 K": 1e+21, "900 K": 1e+21}, "seebeck_coefficient_at_that_power_factor_microvolt_per_K": {"300 K": -183, "600 K": -225, "900 K": -248}, "gap_of_these_bands_eV": 5.61}, "ground_state": {"method": "r²SCAN", "program": "dft", "energy_above_hull_meV_per_atom": 93, "magnetic_order": "none"}, "notes_on_the_results": {"notes": ["The electrons are so heavy that they may hop rather than move in bands, which the calculation assumes.", "The bands are r²SCAN's, corrected by a fit to HSE06's own levels at 38 k-points. Near the edges the fit misses a point that is left out of it by about 2 meV, on average.", "The bands have a gap of 5.61 eV, against a gap of 4.30 eV in r²SCAN with spin–orbit coupling.", "Within 0.3 eV of their bottom, the conduction bands have minima at the zone-boundary point k = (0, 1, 0) (one valley). Here k is in the reciprocal axes of the conventional cell. Valleys with a barrier of under 15 meV between them count as one.", "The highest power factor is sought among the dopings of 10¹⁷ to 10²¹ per cm³ that give the coefficient the carriers' own sign, and leave the Fermi level within 0.5 eV of the gap. At 300, 600 and 900 K it is still rising at one of those limits."]}, "run_times": {"this_property": ["r²SCAN+SOC single point with band energies, 3 runs (20 atoms, 36 k-points): from 11 s (bands at 8 k-points) to 49 s (bands at 54 k-points) on 16 vCPUs (Intel Xeon), summing to 93 s.", "Gaussian-process model of a hybrid's correction to the bands, 3 runs: 1 to 2 s each on 4 vCPUs (Intel Xeon), summing to 4 s.", "HSE06+SOC single point with band energies, 2 runs (20 atoms, 18 k-points, light settings): 53 s (bands at 12 k-points) and 4.0 min (bands at 18 k-points) on 16 vCPUs.", "BoltzTraP2, band interpolation and Boltzmann transport (20 atoms, 16 bands, 68 irreducible k-points): 5 s on 4 vCPUs (Intel Xeon).", "BoltzTraP2, band interpolation and search for valleys (20 atoms, 16 bands, 68 irreducible k-points): 2 s on 4 vCPUs (Intel Xeon).", "Together these used 1.7 vCPU-hours."]}}